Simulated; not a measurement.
{"conductor": "Mo (bcc)", "boundary": "Σ13 (510)[001] symmetric tilt boundary", "disorientation_deg": 22.6, "guest": "B", "series": ["The resistance that guests add to the Σ13 (510)[001] symmetric tilt boundary of Mo (bcc)", "The resistance that B adds to conductors' grain boundaries"], "method": "Landauer transmission at zero bias between two semi-infinite perfect crystals, from plane-wave PAW DFT in our DFT code, in r²SCAN, PBEsol and LAK (the meta-GGA of Lebeda, Aschebrock and Kümmel), all on one structure. The junction's potential comes from a slab of 81 atoms, with about 15 Å or more of each crystal, k-points that span 38 Å or more, a Gaussian smearing of 0.1 eV and no search for lower electronic states. Each crystal's potential comes from a bulk run of its own. The plane waves fade out smoothly around 450 eV in r²SCAN, 300 eV in PBEsol and 570 eV in LAK. The conductance per area, G, is averaged over the electrons' energies at 300 K, with the atoms at rest, and is summed over 1,267 inequivalent k-points in r²SCAN, which the program refined. With G₁ and G₂ the perfect crystals' ballistic conductances, the specific resistance is 1/G − (1/G₁ + 1/G₂)/2, a formula that takes the arriving electrons' directions to be randomised. 1 fΩ m² is 10⁻¹⁵ Ω m². Those sizes and methods are of the cell with 3.95 guests per nm². The clean boundary has the same cutoffs, in its own repeat.", "structure_found_by": "The clean boundary is flat, ordered and at 0 K. 3,068 trials on interatomic potentials, ranked by the learned potential PET-MAD, proposed its forms. r²SCAN relaxed the best in a periodic bicrystal, whose boundaries are about 13 Å apart, and this is the lowest that ended soundly, or the simplest that ties with it. It was then set between two perfect crystals at r²SCAN's lattice, which were held at the offset of that bicrystal's grains, and r²SCAN relaxed the 20 Å between them again, in a slab with about 7 Å or more of each. At 1.32 guests per nm², a learned potential proposed the guest's sites, r²SCAN relaxed 2 of them, and the lowest sound one was taken. Each denser cell starts from that site in a smaller repeat, with no new search, so it needn't be the lowest form at its coverage, and whether it would form wasn't calculated. Every cell was relaxed as a bicrystal with guests at one of its two boundaries, whose grains could part and slide, and then between perfect crystals as the clean one was. The guests are an ordered array, and not a random one. The dilute guest had no moment over 0.1 μB, so no cell has spin.", "tests": "On 15 ordered grain boundaries in 11 conductors, 25 Å of each crystal in the slab changed the resistance by at most 0.5%. Relaxing a region about 10 Å thicker around each of those boundaries changed its resistance by at most 2%. As a second code, SIESTA with TBtrans repeated 200 of our smaller ordered boundaries in PBEsol, on the same structures and by the same formula. Of those, 95 had a guest, and 183 were drawn at random. It gave no result on 2 more. Our DFT code's whole resistance differed from SIESTA's by a median 1.3%, and by at most 20%. In seven null tests, in which the guest was the host's own atom in a shaken supercell, the resistance came within 1.5% of the clean boundary's, and our margin for a real change is twice that. Without the refined run, what the guests add in the main method moved by a median 0.2% of the clean boundary's resistance, and by at most 3%, in 51 cells of 19 cases. A null test at copper's coherent twin was then 3.6% off, so without that run the margin is 7% at a boundary that reflects under a tenth.", "lab_check": "We found no usable measurement of what a known amount of an impurity adds to a boundary's resistance. On elemental metals' clean boundaries this method missed its lab check, as in earlier studies, since real polycrystals resisted up to several times as much.", "the_dilute_site": {"about": "In r²SCAN, PBEsol and RPBE, on r²SCAN's structures, scaled to each method's lattice, at a fixed length and at 0 K. A negative energy favours the boundary over the guest's lowest site in the bulk. In 20 tests, twice the area moved such an energy by about 0.04 eV on average (3 to 6% of the mean size), and by 0.2 eV at most. The lab check above isn't of these energies.", "sort": "an added atom", "distance_from_the_boundary's_plane_A": 0.0, "segregation_energy_eV": {"r²SCAN": -3.96, "PBEsol": -3.95, "RPBE": -3.63}}, "by_coverage": [{"guests_per_nm2": 1.32, "guests'_spacing_along_their_rows_and_between_those_A": [9.3, 8.1], "doubts": ["Some of these results are doubtful; see the notes after them."], "results": {"r²SCAN": {"specific_resistance_fOhm_m2": 0.546, "conductance_per_fOhm_m2": 0.7367, "perfect_crystal's_ballistic_conductance_per_fOhm_m2": 1.23, "percent_of_channels_reflected": 40.2, "program's_estimate_of_the_k_sum's_error_in_the_conductance_percent": 0.8}, "PBEsol": {"specific_resistance_fOhm_m2": 0.532, "conductance_per_fOhm_m2": 0.7582, "perfect_crystal's_ballistic_conductance_per_fOhm_m2": 1.27, "percent_of_channels_reflected": 40.4, "program's_estimate_of_the_k_sum's_error_in_the_conductance_percent": 0.8}, "LAK": {"specific_resistance_fOhm_m2": 0.563, "conductance_per_fOhm_m2": 0.7137, "perfect_crystal's_ballistic_conductance_per_fOhm_m2": 1.19, "percent_of_channels_reflected": 40.2, "program's_estimate_of_the_k_sum's_error_in_the_conductance_percent": 0.7}}, "clean_boundary's_specific_resistance_fOhm_m2": {"r²SCAN": 0.588, "PBEsol": 0.56, "LAK": 0.625}, "added_resistance_fOhm_m2": {"r²SCAN": -0.042, "PBEsol": -0.027, "LAK": -0.062}, "added_as_percent_of_the_clean": {"r²SCAN": -7, "PBEsol": -5, "LAK": -10}, "agreement": "All 3 methods with a value have it lower the resistance, by 5% to 10%.", "in_r²SCAN": {"guest's_neighbours_within_1.25_times_its_shortest_bonds_A": {"Mo": [2.33, 2.33, 2.37, 2.37, 2.38, 2.38, 2.38, 2.38]}, "widening_over_the_clean_boundary_A": 0.05, "grains'_slide_from_the_start_A": 0.0, "largest_change_in_a_distance_under_3.5_A_from_the_start_A": 0.01, "guest's_Bader_charge_e": -1.14}, "notes_on_the_results": {"doubts": ["In r²SCAN and PBEsol and LAK this cell or the clean one lacks the second, refined self-consistent run, so their difference is less sure."]}}, {"guests_per_nm2": 3.95, "guests'_spacing_along_their_rows_and_between_those_A": [3.2, 8.0], "doubts": ["Some of these results are doubtful; see the notes after them."], "results": {"r²SCAN": {"specific_resistance_fOhm_m2": 0.682, "conductance_per_fOhm_m2": 0.6703, "perfect_crystal's_ballistic_conductance_per_fOhm_m2": 1.24, "percent_of_channels_reflected": 45.7, "program's_estimate_of_the_k_sum's_error_in_the_conductance_percent": 0.9}, "PBEsol": {"specific_resistance_fOhm_m2": 0.653, "conductance_per_fOhm_m2": 0.6949, "perfect_crystal's_ballistic_conductance_per_fOhm_m2": 1.27, "percent_of_channels_reflected": 45.4, "program's_estimate_of_the_k_sum's_error_in_the_conductance_percent": 0.9}, "LAK": {"specific_resistance_fOhm_m2": 0.717, "conductance_per_fOhm_m2": 0.6435, "perfect_crystal's_ballistic_conductance_per_fOhm_m2": 1.19, "percent_of_channels_reflected": 46.1, "program's_estimate_of_the_k_sum's_error_in_the_conductance_percent": 0.8}}, "clean_boundary's_specific_resistance_fOhm_m2": {"r²SCAN": 0.588, "PBEsol": 0.56, "LAK": 0.625}, "added_resistance_fOhm_m2": {"r²SCAN": 0.094, "PBEsol": 0.093, "LAK": 0.092}, "added_as_percent_of_the_clean": {"r²SCAN": 16, "PBEsol": 17, "LAK": 15}, "agreement": "All 3 methods with a value have it raise the resistance, by 15% to 17%.", "in_r²SCAN": {"guest's_neighbours_within_1.25_times_its_shortest_bonds_A": {"Mo": [2.32, 2.32, 2.37, 2.37, 2.37, 2.37, 2.4, 2.41]}, "widening_over_the_clean_boundary_A": 0.12, "grains'_slide_from_the_start_A": 0.01, "largest_change_in_a_distance_under_3.5_A_from_the_start_A": 0.1, "guest's_Bader_charge_e": -1.09}, "notes_on_the_results": {"doubts": ["In r²SCAN and PBEsol and LAK this cell or the clean one lacks the second, refined self-consistent run, so their difference is less sure."]}}], "the_boundary": {"about": "In r²SCAN, for the clean boundary in the periodic bicrystal. A bond joins atoms within 3.8 Å. An atom is disturbed if its neighbours lie, as a root mean square, over a tenth of the shortest bond from their places in either grain.", "lattice_constants_A": [3.151, 3.151, 3.151], "energy_J_m2": 1.951, "excess_volume_A3_per_A2": 0.21, "repeat's_area_A2": 25.3, "the_boundary's_plane_is": "a mirror", "disturbed_atoms_per_nm2": 23.7, "net_bonds_missing_per_nm2": 11.9, "shortest_distances_A": {"bicrystal": {"Mo–Mo": 2.54}, "bulk": {"Mo–Mo": 2.73}}}, "structure_at_3.95_guests_per_nm2": {"guest's_place_among_the_atoms_between_counted_from_0": 17, "repeat_in_the_plane_A": [[3.1508, 0.0, 0.0], [-1.5754, 8.0329, 0.0]], "lower_crystal": {"fills_the_heights_below_A": 3.199, "vectors_A": [[3.1508, 0.0, 0.0], [1.5754, 8.0329, 0.0], [0.0, -3.0896, 0.6179]], "atoms_A": [["Mo", 1.575, -0.003, 6.597]]}, "atoms_between_A": [["Mo", -0.001, 7.411, 3.511], ["Mo", -0.001, 4.319, 4.119], ["Mo", -0.001, 1.228, 4.748], ["Mo", 1.575, 6.173, 5.362], ["Mo", 1.575, 3.081, 5.97], ["Mo", 1.575, 0.0, 6.609], ["Mo", -0.001, 4.936, 7.2], ["Mo", -0.001, 1.846, 7.856], ["Mo", 1.575, 6.808, 8.462], ["Mo", 1.575, 3.685, 9.022], ["Mo", 1.575, 0.602, 9.747], ["Mo", -0.001, 5.58, 10.223], ["Mo", -0.001, 2.399, 10.956], ["Mo", 1.575, 7.444, 11.611], ["Mo", 1.575, 4.263, 11.955], ["Mo", 1.575, 1.373, 13.264], ["Mo", -0.001, 6.115, 13.265], ["B", -0.001, 3.071, 13.265], ["Mo", 1.574, 4.262, 14.576], ["Mo", 1.574, 7.444, 14.919], ["Mo", -0.001, 2.399, 15.574], ["Mo", -0.001, 5.58, 16.307], ["Mo", 1.574, 0.601, 16.783], ["Mo", 1.574, 3.684, 17.508], ["Mo", 1.574, 6.808, 18.069], ["Mo", -0.001, 1.846, 18.674], ["Mo", -0.001, 4.935, 19.331], ["Mo", 1.574, -0.001, 19.921], ["Mo", 1.574, 3.08, 20.56], ["Mo", 1.574, 6.173, 21.168], ["Mo", -0.001, 1.228, 21.782], ["Mo", -0.001, 4.319, 22.412], ["Mo", -0.001, 7.41, 23.019]], "upper_crystal": {"fills_the_heights_above_A": 23.331, "vectors_A": [[-3.1508, 0.0, 0.0], [-1.5754, -8.0329, 0.0], [0.0, 3.0896, 0.6179]], "atoms_A": [["Mo", 1.574, -0.004, 19.933]]}}, "run_times": ["r²SCAN relaxation between two leads, in our DFT code (54 atoms): 13 s on one H200.", "r²SCAN relaxation of a bicrystal and its third vector, in our DFT code, 2 runs (126 to 127 atoms): 202 to 224 s each on 32 vCPUs (AMD EPYC 9755, Intel Xeon).", "r²SCAN relaxation between two leads, in our DFT code (163 atoms): 836 s on 32 vCPUs (Intel Xeon).", "r²SCAN transmission in our DFT code, 2 runs (81 to 241 atoms): 108 to 387 s each on one H100.", "PBEsol transmission in our DFT code (241 atoms): 11,807 s on 32 vCPUs (Intel Xeon).", "LAK transmission in our DFT code, in which at least one calculation stopped for want of memory (241 atoms): 525 s on 32 vCPUs (AMD EPYC).", "LAK transmission in our DFT code, 2 runs (81 to 241 atoms): 148 to 562 s each on one H100.", "r²SCAN transmission in our DFT code (80 atoms): 797 s on 32 vCPUs (Intel Xeon).", "PBEsol transmission in our DFT code, 2 runs (80 to 81 atoms): 41 to 94 s each on one H100.", "LAK transmission in our DFT code (80 atoms): 962 s on 32 vCPUs (AMD EPYC 9755).", "r²SCAN relaxation of a bicrystal and its third vector, in our DFT code, 2 runs (42 to 43 atoms): 22 to 69 s each on 16 vCPUs (AMD EPYC, Intel Xeon).", "r²SCAN relaxation between two leads, in our DFT code (55 atoms): 11 s on one H100."]}